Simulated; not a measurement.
{"formula": "NdScO3", "space_group": "Pnma", "property": "relaxed structure and ground state", "method": {"name": "BLYP", "program": "our DFT code", "in_general": "The crystal is relaxed with density functional theory in our DFT code, a plane-wave PAW code, using BLYP, a GGA functional, with spin. DFT starts from a learned potential's guess (PET-MAD or PET-OMat) where that lies near the starting structure, and from the starting structure too where the guess goes far. A few collinear magnetic orders are tried wherever a moment survives, and the relaxation keeps the starting symmetry unless such an order lowers it. All this is at 0 K, for perfectly ordered crystals, without zero-point energy, spin–orbit coupling, a Hubbard U or long-range dispersion forces.", "caveats": ["Holding 4f in the core can leave false steps in formation energy against La and Lu, which keep it in the valence. We haven't measured them in BLYP. A frozen 4f shell overstates the lanthanides' contraction. In our r²SCAN tests against measured cells, insulators' volumes were typically 2% too large with Pr or Nd and 1 to 2% too small with Dy to Tm, against 0.5% too large with Y, La or Lu.", "Our PAW files hold the 4f electrons of Nd in the core, as those of a trivalent ion, so its 4f moments and levels are left out unless a method treats that shell by name."]}, "notes": ["Nd is calculated as trivalent, with its 4f electrons held in the core, so their moment and levels are left out. Its PAW file is pslibrary's, regenerated by Quantum ESPRESSO 7.5's atomic code with an added f projector that was set by agreement with VASP.", "Holding 4f in the core can leave false steps in formation energy against La and Lu, which keep it in the valence. We haven't measured them in BLYP. A frozen 4f shell overstates the lanthanides' contraction. In our r²SCAN tests against measured cells, insulators' volumes were typically 2% too large with Pr or Nd and 1 to 2% too small with Dy to Tm, against 0.5% too large with Y, La or Lu."], "structure": {"cell": {"a": 5.892, "b": 8.165, "c": 5.657}, "sites": [["Nd", "4c", 0.0564, 0.25, 0.4841], ["Sc", "4a", 0, 0, 0], ["O", "4c", 0.4578, 0.25, 0.6105], ["O", "8d", 0.1999, 0.5586, 0.6991]], "relaxed_in": "BLYP", "starting_structure": "a measured one from the Crystallography Open Database", "before_relaxation": {"space_group": "Pnma", "cell": {"a": 5.777, "b": 8.007, "c": 5.581}, "sites": [["Nd", "4c", 0.0526, 0.25, 0.4872], ["Sc", "4a", 0, 0, 0], ["O", "4c", 0.4573, 0.25, 0.6056], ["O", "8d", 0.1961, 0.5573, 0.6983]]}}, "values": {"volume_Å3_per_atom": 13.61, "density_g_per_cm3": 5.79, "formation_energy_eV_per_atom": -3.6, "band_gap_eV": 4.29, "least_direct_gap_eV": 4.29, "magnetic_order_without_4f_moments": "none"}, "measured": ["Measured at an unlisted temperature: a = 5.777 Å, b = 8.007 Å and c = 5.581 Å (Liferovich and Mitchell, Journal of Solid State Chemistry 177, 2188, 2004; COD 1532827). The relaxed volume is 5.4% larger. In the measured cell, the relaxed fractional coordinates put every atom within 0.03 Å of its measured place."], "notes_on_the_results": {"notes": ["Relaxed NdScO₃: space group Pnma, 20 atoms in the primitive cell, 13.61 Å³ per atom, 5.79 g/cm³", "Neighbours: Nd has 8 O at 2.37 to 2.92 Å [1 more O at 3.41 Å]. Sc has 6 O (2 at 2.12 and 4 at 2.15 Å) [ScO₆ octahedron]. O1 has 2 Sc at 2.15 Å (144° apart) and 2 Nd at 2.37 and 2.47 Å. O2 has 2 Sc at 2.12 and 2.15 Å (146° apart) and 3 Nd (1 at 2.41, 1 at 2.66 and 1 at 2.92 Å). The shortest Nd–Sc distance is 3.32 Å and Nd–Nd 3.96 Å.", "Formation energy: −3.600 eV per atom, from double hcp Nd (space group P6_3/mmc), hcp Sc (space group P6_3/mmc) and O₂ molecules.", "Magnetism: no moments survive from a start with parallel spins. Nd's 4f moment is left out, since its 4f electrons are held in the core.", "Band gap (BLYP): 4.29 eV, direct, at Γ."]}, "run_times": {"this_calculation": ["The learned potential PET-OMat, first guess at the structure, which DFT may not use (20 atoms): 8 s on 4 vCPUs (AMD EPYC).", "Our DFT code, BLYP single point, 2 runs (20 atoms): 17 s (150 k-points) and 19 s (36 k-points, spin-polarised) on 4 vCPUs.", "Our DFT code, BLYP relaxation (20 atoms, 36 k-points, 6 steps): 46 s on 4 vCPUs (Intel Xeon).", "Our DFT code, BLYP single point with band energies (20 atoms, 36 k-points, bands at 72 k-points): 6 s on 16 vCPUs (AMD EPYC).", "Our DFT code, BLYP single point with band energies (20 atoms, 36 k-points, bands at 4 k-points): 10 s on 4 vCPUs (Intel Xeon).", "Together these used 8.3 vCPU-minutes."]}}